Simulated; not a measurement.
{"formula": "MgPdZn", "space_group": "Cmcm", "property": "Bader charges", "method": {"name": "r²SCAN, with Bader's analysis of the density", "program": "our DFT code", "known_error": "In our tests on over 100 crystals, our DFT code's and VASP's mean charges of an element differed by 0.01 e in the median, and by about 0.3 e at most, in perchlorates, where our DFT code's match a calculation with all the electrons."}, "notes": ["A Bader charge is not an oxidation state: in a salt it's usually smaller, and in an alloy it also counts how the atoms share the space.", "Our own script averages the atoms' charges, and gives any maximum of the density on a bond between two like atoms of a non-metal or metalloid to those atoms.", "Electrons between the atoms, as in an electride, count as an atom's unless the density has a maximum there."], "caution": "The crystal's structure or ground state is in some doubt; see the notes after the results.", "structure": {"cell": {"a": 3.575, "b": 12.574, "c": 4.064}, "sites": [["Mg", "4c", 0, 0.0812, 0.25], ["Pd", "4c", 0, 0.406, 0.25], ["Zn", "4c", 0, 0.7505, 0.25]], "relaxed_in": "r²SCAN", "starting_structure": "a calculated one from the Alexandria database"}, "values": {"mean_charges_e": {"Mg": 1.57, "Pd": -1.49, "Zn": -0.09}, "mean_basin_volumes_Å3": {"Mg": 5.6, "Pd": 24.6, "Zn": 15.5}}, "ground_state": {"method": "r²SCAN", "program": "our DFT code", "energy_above_hull_meV_per_atom": 21, "magnetic_order": "none"}, "notes_on_the_results": {"notes": ["The remaining notes are on the crystal's structure and ground state.", "Learned potentials relaxed some other structures of this formula and put them higher, and DFT didn't calculate them, so one may still be lower."]}, "run_times": {"this_property": ["Our DFT code, r²SCAN single point with Bader charges (6 atoms, 972 k-points): 20 s on 4 vCPUs (AMD EPYC)."]}}